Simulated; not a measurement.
{"formula": "KNbPdTe3", "space_group": "P2_1/m", "property": "relaxed structure and formation energy", "method": {"name": "r²SCAN+rVV10", "program": "dft", "known_error": "On compounds with a large volume per atom in our tests, it missed measured formation enthalpies by 0.06 eV per atom and volumes by 1.7% on average."}, "notes": ["A learned potential took the relaxation's first steps, and DFT finished it. No distortion of lower symmetry was looked for, except any that an order of spins or orbitals brings, so the crystal may be unstable against one.", "The values with spin–orbit coupling rest on a further run, with no atom moved. All the others leave it out.", "The hull is built from a list of measured and predicted phases of these elements, in the same method. Most of those were relaxed by a learned potential and then loosely by DFT, which in a few left the potential's cell as it was.", "In our tests the cohesive energies of 22 transition metals missed by 0.4 eV per atom on average, and a compound carries its elements' errors in proportion.", "A label such as Te1 counts that element's sites, in the structure's order.", "Our list of phases has no other structure of this formula, so none was compared."], "caution": "Some of these results are doubtful; see the notes after them.", "structure": {"cell": {"a": 8.687, "b": 3.936, "c": 10.664, "beta": 114.15}, "sites": [["K", "2e", 0.0178, 0.25, 0.2912], ["Pd", "2e", 0.5328, 0.25, 0.6137], ["Nb", "2e", 0.4639, 0.25, 0.1815], ["Te", "2e", 0.3319, 0.25, 0.8807], ["Te", "2e", 0.7001, 0.25, 0.4422], ["Te", "2e", 0.7818, 0.25, 0.8636]], "relaxed_in": "r²SCAN+rVV10", "before_relaxation": {"source": "a calculated one from the Open Quantum Materials Database", "space_group": "P2_1/m", "cell": {"a": 8.873, "b": 3.932, "c": 10.783, "beta": 113.94}, "sites": [["K", "2e", 0.0168, 0.25, 0.2914], ["Pd", "2e", 0.5348, 0.25, 0.614], ["Nb", "2e", 0.4636, 0.25, 0.1803], ["Te", "2e", 0.3349, 0.25, 0.8826], ["Te", "2e", 0.6971, 0.25, 0.4397], ["Te", "2e", 0.7789, 0.25, 0.8633]]}}, "values": {"formation_energy_eV_per_atom": -0.725, "energy_above_hull_meV_per_atom": 0, "cohesive_energy_eV_per_atom": 4.0, "band_gap_eV": 0.0, "states_at_fermi_level_per_eV_per_atom": 0.1, "unenhanced_sommerfeld_coefficient_mJ_per_K2_per_mol_of_atoms": 0.23, "density_g_per_cm3": 6.2, "volume_Å3_per_atom": 27.73, "magnetic_order": "none", "formation_energy_with_spin_orbit_eV_per_atom": -0.718, "band_gap_with_spin_orbit_eV": 0.0, "states_at_fermi_level_with_spin_orbit_per_eV_per_atom": 0.11, "dimensions_of_bonding": 3, "is_polar": false, "nearest_neighbours_Å": {"Pd–Te": 2.66, "Nb–Te": 2.7, "K–Te": 3.45}, "neighbours": {"K": "8 Te at 3.45 to 4.17 Å, 2 K at 3.94 Å and 2 Pd at 4.11 Å", "Pd": "4 Te (1 at 2.66, 2 at 2.71 and 1 at 2.76 Å), 2 Nb at 2.93 Å and 2 Pd at 2.99 Å [PdTe₄ tetrahedron, angles 93 to 117°]", "Nb": "6 Te at 2.70 to 2.93 Å and 2 Pd at 2.93 Å [NbTe₆ octahedron, angles 76 to 112°]", "Te1": "3 Nb (2 at 2.90 and 1 at 2.93 Å) and 2 K at 3.45 Å", "Te2": "1 Nb at 2.70 Å, 3 Pd (2 at 2.71 and 1 at 2.76 Å) and 3 K (2 at 3.50 and 1 at 3.72 Å)", "Te3": "1 Pd at 2.66 Å, 2 Nb at 2.80 Å and 3 K (2 at 3.46 and 1 at 4.17 Å)"}, "shortest_distances_of_other_pairs_Å": {"Nb–Nb": 3.94}, "lowest_mixture_of_other_formulas": [{"formula": "KNb2Te4", "space_group": "Pbcm", "share_of_atoms": 0.583, "formation_energy_eV_per_atom": -0.745, "structure_is_by_analogy": true}, {"formula": "Pd3Te2", "space_group": "R32", "share_of_atoms": 0.208, "formation_energy_eV_per_atom": -0.389, "structure_is_from": "OQMD"}, {"formula": "K2PdTe2", "space_group": "Immm", "share_of_atoms": 0.208, "formation_energy_eV_per_atom": -0.928, "structure_is_from": "the Materials Project"}], "energy_above_that_mixture_meV_per_atom": -16}, "notes_on_the_results": {"notes": ["The states at the Fermi level are averaged over about 0.1 eV. Its bands overlap so little that this average may be what gives it most of them, so they and the Sommerfeld coefficient are only rough.", "The formation energy is relative to bcc K, fcc Pd (ferromagnetic in r²SCAN+rVV10, unlike the real metal; the moments lower it by about 10 meV per atom), bcc Nb and trigonal Te.", "No lower state came from starting with parallel or opposed spins.", "It has no gap, as the valence and conduction bands overlap, by at least 0.13 eV.", "With spin–orbit coupling it has no gap, as the valence and conduction bands overlap by at least 0.11 eV. Without it there is none, as they overlap by at least 0.13 eV. The two overlaps come from different k-points, so a change in them needn't all be the coupling's.", "Its bands, in r²SCAN+rVV10, touch or overlap only slightly, and that functional can close a real gap."]}, "run_times": {"relaxation_and_ground_state": ["The learned potential PET-MAD, first guess at the structure, which DFT may not use (12 atoms): 12 s on 4 vCPUs (Intel Xeon).", "r²SCAN+rVV10 single point (12 atoms, 32 k-points, spin-polarised): 57 s on 4 vCPUs (Intel Xeon).", "r²SCAN+rVV10 single point, 12 runs: from 13 s (12 atoms, 120 k-points, light settings) to 3.5 min (24 atoms, 60 k-points, spin-polarised, light settings) on 16 vCPUs, summing to 17 min.", "r²SCAN+rVV10 relaxation (12 atoms, 120 k-points, 8 steps): 2.2 min on 16 vCPUs (Intel Xeon).", "r²SCAN+rVV10 single point with band energies, 3 runs (12 atoms, 144 k-points): from 21 s (bands at 15 k-points) to 63 s (bands at 216 k-points) on 16 vCPUs, summing to 1.8 min.", "r²SCAN+rVV10 single point with density of states (12 atoms, 70 k-points, 560-point k-mesh for the density of states): 34 s on 16 vCPUs (AMD EPYC).", "r²SCAN+rVV10+SOC single point with density of states (12 atoms, 70 k-points, 560-point k-mesh for the density of states): 7.6 min on 16 vCPUs (Intel Xeon).", "r²SCAN+rVV10+SOC single point with band energies (12 atoms, 70 k-points, bands at 15 k-points): 2.1 min on 16 vCPUs (Intel Xeon).", "Together these used 8.4 vCPU-hours."]}}